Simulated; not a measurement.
{"material": "amorphous SiO₂/largely crystalline HfO₂ with an oxide layer of 75% Al and 25% V", "family": "dipole layers between amorphous silica and largely crystalline hafnia", "design": {"dopant": "V", "codopant": "Al", "share": 75}, "added_cations_1e14_per_cm2": {"Al": 5.44, "V": 1.81}, "method": "Learned potentials made this structure. NEP89 quenched the two films, and PET-MAD relaxed them, and then, with every mass set to 25 u, melted the middle of the stack at 5000 K, held it at 3200 K for 4.5 ps, cooled it to 1400 K in 9 ps and then to 100 K, and relaxed it. r²SCAN at 500 eV (PAW, Γ point, dipole correction) then relaxed it for up to 12 steps, towards 0.12 eV/Å. Atoms tagged 0 stayed where the potentials put them, and those tagged 2 moved as one body. The undoped stacks' and crystalline oxides' values were calculated beforehand in the DFT code, with the same PAW files. A threshold shift is the vacuum step of a blank, which is the same stack with a layer of HfO₂, less this stack's.", "check_against_measurements": "This method missed its check: for six elements, differences between mean shifts were 0.32 V off, where 0.25 was allowed and predicting no change gives 0.44. That supports a large change's direction, and not its size. The other quantities are unchecked. Measured with Al alone, in other stacks: +40 mV for each 10¹⁴/cm² (Suarez-Segovia et al., IEEE Electron Device Letters), and +0.12 V for 0.56 nm of its oxide (Zheng et al., IEEE Transactions on Electron Devices, 2022). No measured shift was compared for V.", "limits": "There is no silicon channel, gate metal or fixed charge, and the layer was put at the interface by hand. The potentials have no explicit long-range electrostatics. PET-MAD's energies favour large dipoles more than r²SCAN's do, so it probably exaggerates differences between layers. The slab's free faces can set its gap. The melt's height is fixed by an assumed volume for each oxide, which the added thickness mostly repeats.", "note": "This is one small glass. Its step scatters from glass to glass by 0.6 to 1.2 V, depending on the layer, so only the mean of many is a prediction. A state's shares are as the DFT code divides it among the atoms, and another division would give other shares.", "zero_of_the_shifts": "The blank only adds HfO₂ to HfO₂, which should shift nothing, yet its vacuum step lies 0.26 ± 0.05 V from that of the stack with no layer, for an unknown cause. So the zero of these shifts is unsure by about that much, and those from the blank were mostly more negative than the measured ones.", "threshold_shift_of_all_cells_V": {"mean": 0.284, "standard_error": 0.077, "cells": 127, "mean_from_the_stack_with_no_layer": 0.555}, "r2SCAN": {"vacuum_step_hafnia_less_silica_eV": -2.591, "slab_gap_eV": 2.675, "highest_filled_state_shares": {"O": 0.95, "Si": 0.03, "Hf": 0.01, "V": 0.0, "Al": 0.0}, "lowest_empty_state_shares": {"O": 0.27, "Si": 0.0, "Hf": 0.04, "V": 0.69, "Al": 0.0}, "threshold_shift_V": 1.501, "largest_force_left_eV_per_angstrom": 0.181, "dopants": {"Al": {"effective_coordination_number": 4.6, "oxygen_bond_angstrom": 1.822, "share_of_its_oxygens_on_Si": 0.09, "share_of_its_oxygens_on_Hf": 0.82}, "V": {"effective_coordination_number": 3.8, "oxygen_bond_angstrom": 1.715, "share_of_its_oxygens_on_Si": 0.0, "share_of_its_oxygens_on_Hf": 0.75}}, "Si_O_Si_bridges": 46, "oxygens_on_one_Si": 4, "O_O_bonds": 0}, "structure_from_the_learned_potentials": {"cell_angstrom": [10.5, 10.5, 29.0], "elements": "O O O Si O O Si Si O O O O O O Si O O Si Si O O O Si O O Si Si Si Si O O O Si Si O O O O O O O O O Si O Si O O O O O O Si Si Si O Si O Si O Si O O Si O Si Si O O O O O O O Hf Hf O O O Hf O O O Hf O Hf Hf O O O O Hf O Hf O O Hf O Hf O Hf O O Hf O Hf O O O O O O Hf O O O O Hf Hf Hf O O O O O Hf O Hf O O O Hf Hf Hf O O Hf O Hf O O O O O O V Al O O O O V O Al O Al O O O Al O O Al O Al O", "tags": "0101010001001100011110011111000000101000011100110011001110000000111100112121111221111222211111112111122221221222211122112221111212112112212211211111111111111111111111", "positions_angstrom": [[1.491, 1.993, 8.778], [2.245, 4.173, 10.246], [9.067, 2.102, 5.272], [4.845, 8.736, 11.742], [9.126, 8.83, 7.429], [0.34, 4.763, 12.091], [10.117, 4.784, 8.153], [3.852, 3.66, 6.441], [1.049, 8.034, 7.496], [5.002, 7.732, 10.459], [8.272, 7.332, 5.429], [5.706, 0.946, 7.999], [7.423, 2.184, 9.654], [0.293, 10.129, 8.995], [5.2, 6.271, 7.055], [8.322, 10.027, 5.234], [3.523, 3.583, 8.001], [0.709, 0.971, 9.768], [1.907, 4.505, 11.804], [3.735, 0.905, 12.584], [8.714, 8.968, 11.722], [2.605, 4.09, 5.528], [10.39, 8.672, 8.432], [1.736, 0.583, 10.972], [8.851, 6.328, 11.553], [8.469, 2.173, 10.898], [7.542, 10.041, 11.378], [9.482, 4.87, 11.253], [1.323, 4.971, 5.903], [8.034, 4.657, 5.625], [4.728, 7.453, 6.049], [4.507, 6.543, 8.503], [7.152, 0.854, 8.75], [3.943, 8.838, 6.345], [2.433, 7.577, 9.914], [4.949, 4.838, 6.351], [9.948, 4.746, 9.715], [9.481, 3.463, 7.449], [6.614, 1.457, 5.553], [8.233, 0.871, 7.531], [0.058, 4.29, 5.163], [7.383, 10.096, 9.738], [8.028, 2.192, 18.161], [3.913, 7.868, 9.22], [1.112, 4.947, 7.531], [1.286, 8.006, 5.884], [9.951, 1.763, 10.386], [3.753, 1.999, 10.1], [4.82, 10.1, 5.918], [6.773, 6.34, 7.316], [8.489, 3.641, 11.584], [9.911, 7.747, 9.644], [9.26, 3.594, 5.832], [5.319, 1.043, 6.408], [2.749, 2.963, 9.26], [3.09, 8.448, 12.338], [3.391, 0.714, 11.033], [9.29, 6.03, 7.514], [9.034, 8.709, 5.805], [0.013, 8.662, 5.155], [8.076, 6.075, 6.432], [2.578, 8.879, 5.495], [1.52, 6.485, 5.406], [8.101, 0.973, 5.908], [6.156, 9.691, 12.044], [2.113, 7.474, 11.484], [9.601, 7.733, 11.224], [0.586, 7.768, 11.904], [3.565, 8.89, 7.924], [4.25, 2.17, 6.012], [4.124, 9.873, 10.582], [8.005, 1.008, 11.92], [6.934, 5.384, 23.138], [4.855, 3.54, 20.002], [4.222, 5.621, 23.238], [4.538, 9.164, 19.539], [2.84, 3.48, 17.371], [3.311, 9.246, 21.178], [5.609, 2.433, 17.91], [4.338, 1.718, 23.278], [8.246, 0.269, 23.28], [0.403, 10.162, 19.627], [1.116, 1.808, 18.315], [6.441, 7.184, 17.624], [0.306, 3.375, 16.435], [7.003, 7.311, 22.452], [1.44, 3.577, 21.669], [5.3, 7.334, 23.671], [0.019, 3.501, 23.257], [1.186, 10.445, 16.719], [8.34, 4.837, 17.551], [9.643, 1.547, 19.252], [10.167, 8.875, 14.875], [1.7, 1.887, 16.218], [8.408, 1.289, 20.88], [2.331, 3.319, 12.73], [9.596, 9.091, 23.073], [2.296, 3.829, 19.782], [4.186, 5.423, 19.496], [2.899, 0.7, 19.808], [9.36, 8.732, 19.458], [8.062, 8.069, 23.845], [8.349, 6.194, 21.307], [9.212, 5.12, 22.832], [5.729, 1.967, 21.845], [3.683, 2.331, 18.942], [2.752, 2.127, 22.196], [4.932, 5.408, 21.423], [6.33, 0.766, 15.971], [2.368, 5.033, 22.675], [3.016, 0.01, 23.437], [8.521, 9.024, 21.363], [6.424, 3.889, 21.69], [7.456, 4.214, 19.961], [2.55, 6.549, 20.198], [0.06, 5.097, 21.254], [10.295, 6.78, 23.318], [4.211, 8.947, 22.907], [3.635, 7.261, 14.097], [4.879, 2.032, 16.022], [4.669, 3.668, 23.752], [5.53, 0.028, 23.398], [8.057, 3.308, 22.736], [5.14, 7.251, 19.342], [8.074, 7.213, 18.877], [9.178, 5.427, 19.543], [3.535, 1.029, 17.249], [9.423, 1.812, 22.615], [8.601, 10.264, 18.403], [0.244, 0.363, 23.225], [0.457, 5.434, 18.005], [6.793, 0.521, 17.887], [6.866, 0.128, 21.772], [1.648, 7.144, 18.47], [2.718, 8.898, 18.47], [2.915, 7.361, 23.133], [1.725, 0.231, 21.704], [7.886, 7.815, 16.214], [1.331, 6.838, 21.926], [5.836, 8.782, 21.504], [0.398, 1.827, 21.12], [0.128, 7.222, 19.95], [0.873, 8.807, 22.041], [3.176, 6.012, 17.727], [2.572, 6.015, 12.187], [9.554, 7.755, 15.981], [2.529, 1.77, 13.421], [9.927, 6.147, 15.496], [10.058, 3.538, 19.28], [5.002, 6.768, 15.89], [5.71, 5.184, 18.0], [4.169, 5.272, 16.26], [1.299, 0.849, 14.353], [1.144, 3.713, 18.316], [5.224, 4.014, 15.726], [1.805, 10.497, 18.441], [5.864, 0.24, 19.761], [5.86, 9.092, 17.801], [10.405, 8.069, 17.514], [6.982, 3.738, 18.249], [5.196, 7.768, 13.104], [2.507, 8.543, 14.98], [9.865, 4.826, 16.648], [3.077, 5.422, 15.01], [1.235, 9.715, 15.094], [3.238, 2.273, 14.939]]}, "structure_after_r2SCAN": {"cell_angstrom": [10.5, 10.5, 29.0], "elements": "O O O Si O O Si Si O O O O O O Si O O Si Si O O O Si O O Si Si Si Si O O O Si Si O O O O O O O O O Si O Si O O O O O O Si Si Si O Si O Si O Si O O Si O Si Si O O O O O O O Hf Hf O O O Hf O O O Hf O Hf Hf O O O O Hf O Hf O O Hf O Hf O Hf O O Hf O Hf O O O O O O Hf O O O O Hf Hf Hf O O O O O Hf O Hf O O O Hf Hf Hf O O Hf O Hf O O O O O O V Al O O O O V O Al O Al O O O Al O O Al O Al O", "tags": "0101010001001100011110011111000000101000011100110011001110000000111100112121111221111222211111112111122221221222211122112221111212112112212211211111111111111111111111", "positions_angstrom": [[1.491, 1.993, 8.778], [2.268, 4.139, 10.344], [9.067, 2.102, 5.272], [4.849, 8.908, 11.715], [9.126, 8.83, 7.429], [0.379, 4.631, 12.139], [10.117, 4.784, 8.153], [3.852, 3.66, 6.441], [1.049, 8.034, 7.496], [4.916, 7.878, 10.45], [8.272, 7.332, 5.429], [5.706, 0.946, 7.999], [7.376, 2.169, 9.684], [0.34, 10.091, 9.06], [5.2, 6.271, 7.055], [8.322, 10.027, 5.234], [3.523, 3.583, 8.001], [0.713, 0.98, 9.778], [1.981, 4.548, 11.895], [3.723, 1.142, 12.732], [8.652, 8.874, 11.69], [2.605, 4.09, 5.528], [10.39, 8.672, 8.432], [1.681, 0.71, 11.055], [8.842, 6.227, 11.532], [8.474, 2.149, 10.88], [7.585, 10.032, 11.348], [9.54, 4.794, 11.262], [1.323, 4.971, 5.903], [8.034, 4.657, 5.625], [4.728, 7.453, 6.049], [4.507, 6.543, 8.503], [7.152, 0.854, 8.75], [3.943, 8.838, 6.345], [2.388, 7.598, 9.908], [4.949, 4.838, 6.351], [10.016, 4.722, 9.726], [9.481, 3.463, 7.449], [6.614, 1.457, 5.553], [8.233, 0.871, 7.531], [0.058, 4.29, 5.163], [7.405, 10.084, 9.717], [8.894, 2.706, 18.724], [3.857, 7.844, 9.19], [1.112, 4.947, 7.531], [1.286, 8.006, 5.884], [9.915, 1.775, 10.276], [3.742, 2.051, 10.164], [4.82, 10.1, 5.918], [6.773, 6.34, 7.316], [8.516, 3.595, 11.595], [9.872, 7.712, 9.606], [9.26, 3.594, 5.832], [5.319, 1.043, 6.408], [2.746, 2.974, 9.276], [2.816, 8.577, 12.37], [3.309, 0.885, 11.212], [9.29, 6.03, 7.514], [9.034, 8.709, 5.805], [0.013, 8.662, 5.155], [8.076, 6.075, 6.432], [2.578, 8.879, 5.495], [1.52, 6.485, 5.406], [8.101, 0.973, 5.908], [6.195, 9.766, 12.032], [2.017, 7.519, 11.47], [9.53, 7.649, 11.171], [0.479, 7.688, 11.883], [3.565, 8.89, 7.924], [4.25, 2.17, 6.012], [4.056, 10.044, 10.792], [8.101, 0.965, 11.911], [7.853, 5.898, 23.681], [5.747, 4.032, 20.548], [5.14, 6.136, 23.781], [5.412, 9.719, 20.062], [3.699, 3.951, 17.87], [4.218, 9.777, 21.732], [6.472, 2.972, 18.398], [5.257, 2.233, 23.82], [9.164, 0.784, 23.823], [1.282, 10.673, 20.15], [1.985, 2.294, 18.828], [7.308, 7.692, 18.242], [1.195, 3.898, 16.985], [7.922, 7.826, 22.994], [2.358, 4.092, 22.212], [6.219, 7.848, 24.214], [0.938, 4.016, 23.8], [2.075, 10.928, 17.234], [9.235, 5.343, 18.099], [10.526, 2.053, 19.786], [10.794, 9.492, 15.461], [2.558, 2.387, 16.727], [9.32, 1.808, 21.436], [2.611, 3.658, 13.026], [10.515, 9.606, 23.616], [3.191, 4.324, 20.294], [5.086, 5.917, 20.041], [3.801, 1.188, 20.296], [10.24, 9.244, 19.983], [8.981, 8.584, 24.387], [9.268, 6.708, 21.85], [10.131, 5.635, 23.374], [6.648, 2.482, 22.387], [4.58, 2.842, 19.443], [3.671, 2.642, 22.739], [5.851, 5.923, 21.966], [7.162, 1.35, 16.473], [3.286, 5.548, 23.218], [3.935, 0.525, 23.98], [9.44, 9.539, 21.906], [7.342, 4.404, 22.232], [8.376, 4.718, 20.522], [3.437, 7.037, 20.739], [0.972, 5.599, 21.794], [11.214, 7.295, 23.86], [5.13, 9.462, 23.45], [3.474, 7.579, 14.055], [5.692, 2.599, 16.484], [5.588, 4.183, 24.295], [6.448, 0.543, 23.94], [8.976, 3.823, 23.279], [5.977, 7.788, 19.906], [8.976, 7.71, 19.458], [10.088, 5.94, 20.088], [4.404, 1.561, 17.722], [10.342, 2.327, 23.157], [9.453, 10.78, 18.945], [1.163, 0.878, 23.768], [1.345, 5.943, 18.557], [7.643, 1.061, 18.389], [7.784, 0.643, 22.315], [2.538, 7.641, 19.026], [3.579, 9.404, 19.008], [3.834, 7.876, 23.676], [2.644, 0.746, 22.247], [8.74, 8.292, 16.826], [2.25, 7.353, 22.469], [6.755, 9.297, 22.047], [1.315, 2.344, 21.662], [1.024, 7.748, 20.505], [1.792, 9.322, 22.583], [4.067, 6.525, 18.243], [2.538, 6.104, 12.188], [10.384, 8.273, 16.557], [3.088, 2.237, 13.845], [10.856, 6.688, 16.043], [10.958, 4.035, 19.812], [6.052, 7.272, 16.574], [6.638, 5.689, 18.632], [5.04, 5.951, 16.712], [1.909, 1.444, 14.935], [2.029, 4.204, 18.827], [5.986, 4.597, 16.223], [2.671, 10.998, 18.956], [6.734, 0.798, 20.296], [6.739, 9.63, 18.367], [11.277, 8.578, 18.06], [7.867, 4.256, 18.811], [5.057, 7.99, 13.119], [3.002, 9.04, 15.191], [10.748, 5.346, 17.184], [3.881, 6.125, 15.482], [1.877, 10.292, 15.592], [4.069, 2.662, 15.269]]}, "run_times": ["melt and quench of 2 cells with the learned potential PET-MAD, 64 runs (166 atoms): 2,394 to 5,449 s each on 4 vCPUs (AMD EPYC, Intel Xeon).", "r²SCAN relaxation, 128 runs (166 atoms): 111 to 646 s each on 16 vCPUs (AMD EPYC, Intel Xeon).", "HSE06 single point, 4 runs (166 atoms): 408 to 1,117 s each on 16 vCPUs (AMD EPYC, Intel Xeon)."]}